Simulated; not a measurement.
{"material": "amorphous SiO₂/largely crystalline HfO₂ with an oxide layer of 75% Pr and 25% Ba", "family": "dipole layers between amorphous silica and largely crystalline hafnia", "design": {"dopant": "Ba", "codopant": "Pr", "share": 75}, "added_cations_1e14_per_cm2": {"Ba": 1.81, "Pr": 5.44}, "method": "Learned potentials made this structure. NEP89 quenched the two films, and PET-MAD relaxed them, and then, with every mass set to 25 u, melted the middle of the stack at 5000 K, held it at 3200 K for 4.5 ps, cooled it to 1400 K in 9 ps and then to 100 K, and relaxed it. r²SCAN in our DFT code at 500 eV (PAW, Γ point, dipole correction) then relaxed it for up to 12 steps, towards 0.12 eV/Å. Atoms tagged 0 stayed where the potentials put them, and those tagged 2 moved as one body. The undoped stacks' and crystalline oxides' values were calculated beforehand in our DFT code, with the same PAW files. A threshold shift is the vacuum step of a blank, which is the same stack with a layer of HfO₂, less this stack's. The learned potential is poor for open 4f shells, so it melted La in place of Pr, and only the DFT relaxation tells the two apart. There Pr is trivalent, with its 4f electrons held in the core, so their levels are left out of the gap.", "check_against_measurements": "This method missed its check: for six elements, differences between mean shifts were 0.32 V off, where 0.25 was allowed and predicting no change gives 0.44. That supports a large change's direction, and not its size. The other quantities are unchecked. No measured shift was compared for Ba. No measured shift was compared for Pr.", "limits": "There is no silicon channel, gate metal or fixed charge, and the layer was put at the interface by hand. The potentials have no explicit long-range electrostatics. PET-MAD's energies favour large dipoles more than r²SCAN's do, so it probably exaggerates differences between layers. The slab's free faces can set its gap. The melt's height is fixed by an assumed volume for each oxide, which the added thickness mostly repeats.", "note": "This is one small glass. Its step scatters from glass to glass by 0.6 to 1.2 V, depending on the layer, so only the mean of many is a prediction. A state's shares are as our DFT code divides it among the atoms, and another division would give other shares.", "caution": "Some of these results are doubtful; see the notes after them.", "zero_of_the_shifts": "The blank only adds HfO₂ to HfO₂, which should shift nothing, yet its vacuum step lies 0.26 ± 0.05 V from that of the stack with no layer, for an unknown cause. So the zero of these shifts is unsure by about that much, and those from the blank were mostly more negative than the measured ones.", "threshold_shift_of_all_cells_V": {"mean": -0.905, "standard_error": 0.081, "cells": 128, "mean_from_the_stack_with_no_layer": -0.641}, "r2SCAN": {"vacuum_step_hafnia_less_silica_eV": -1.686, "slab_gap_eV": 3.802, "highest_filled_state_shares": {"O": 0.94, "Si": 0.05, "Hf": 0.0, "Pr": 0.0, "Ba": 0.0}, "lowest_empty_state_shares": {"O": 0.39, "Si": 0.0, "Hf": 0.6, "Pr": 0.0, "Ba": 0.0}, "threshold_shift_V": -0.01, "largest_force_left_eV_per_angstrom": 0.095, "dopants": {"Ba": {"effective_coordination_number": 6.96, "oxygen_bond_angstrom": 2.723, "share_of_its_oxygens_on_Si": 0.81, "share_of_its_oxygens_on_Hf": 0.25}, "Pr": {"effective_coordination_number": 5.59, "oxygen_bond_angstrom": 2.428, "share_of_its_oxygens_on_Si": 0.48, "share_of_its_oxygens_on_Hf": 0.52}}, "Si_O_Si_bridges": 41, "oxygens_on_one_Si": 14, "O_O_bonds": 0}, "structure_from_the_learned_potentials": {"cell_angstrom": [10.5, 10.5, 29.0], "elements": "O O O O O Si Si O O O O O O O Si O O Si O O O Si Si Si Si O O Si O O O Si O Si O O O O O O O Si O O O Si O Si O O Si Si O O Si O Si O O Si Si O O O Si O Si O O Si O Si O O O O Hf Hf O Hf Hf O O O O O O O O Hf O O Hf Hf O Hf O Hf Hf O O O Hf O Hf Hf O Hf O Hf O O O O Hf O Hf Hf O Hf O Hf O Hf O O O O O O O O O O O O O O O Hf Hf Hf O O O Pr Ba O O O Pr O O Pr O O Pr O O Ba Pr Pr O", "tags": "0001000011000001111000010111010011111001001001101011111011010011100111102112122122111112222121222111112112221121221212221112111222121122212121121111111111111111111", "positions_angstrom": [[8.595, 2.858, 5.016], [7.49, 2.323, 7.327], [4.572, 2.184, 7.611], [0.109, 9.978, 12.669], [8.938, 7.068, 8.268], [7.246, 3.088, 5.918], [4.482, 1.883, 6.022], [7.182, 4.684, 6.2], [7.783, 3.747, 11.861], [3.576, 0.849, 9.618], [0.291, 10.341, 7.681], [3.583, 8.041, 5.565], [9.866, 8.601, 5.975], [5.073, 6.066, 6.129], [10.054, 2.414, 5.619], [10.247, 4.369, 11.342], [2.276, 4.549, 11.835], [5.075, 1.393, 8.93], [4.192, 2.823, 11.539], [5.875, 2.416, 5.338], [7.478, 7.368, 6.166], [3.532, 6.531, 6.169], [8.811, 2.454, 8.249], [4.772, 6.402, 12.83], [6.568, 6.095, 6.703], [8.758, 3.712, 9.24], [3.715, 8.798, 10.263], [3.775, 2.3, 15.396], [2.935, 6.519, 7.689], [3.487, 4.596, 9.527], [10.207, 0.818, 5.281], [3.209, 9.513, 6.152], [4.817, 5.395, 11.582], [9.32, 9.906, 11.697], [3.027, 10.036, 12.626], [3.673, 0.902, 16.175], [9.05, 1.162, 9.137], [2.65, 5.409, 5.355], [6.499, 6.269, 8.324], [6.164, 2.057, 9.825], [4.184, 0.282, 5.777], [2.167, 3.931, 5.896], [1.242, 5.821, 9.718], [8.343, 9.506, 7.794], [10.048, 2.59, 7.229], [7.68, 6.801, 9.307], [7.558, 1.439, 14.396], [9.527, 10.202, 8.691], [8.277, 5.884, 10.494], [0.786, 3.398, 5.193], [3.771, 4.266, 11.088], [3.999, 9.072, 11.849], [9.817, 9.499, 10.138], [5.427, 10.288, 8.583], [0.983, 5.459, 11.317], [2.064, 4.099, 7.53], [3.929, 9.826, 9.045], [4.312, 5.703, 14.184], [1.741, 9.798, 5.557], [8.716, 4.318, 10.724], [8.673, 8.107, 6.999], [3.147, 9.31, 7.755], [0.724, 6.51, 12.51], [3.729, 7.623, 12.548], [6.791, 8.363, 11.702], [3.262, 2.797, 5.491], [2.335, 5.307, 8.601], [6.935, 7.995, 10.134], [8.286, 8.671, 12.228], [6.957, 2.63, 15.273], [8.418, 0.704, 11.714], [0.245, 10.005, 6.091], [3.991, 2.791, 23.917], [10.081, 7.84, 18.03], [7.71, 4.055, 15.0], [1.549, 2.79, 23.977], [1.123, 6.495, 18.048], [2.698, 4.54, 23.552], [9.199, 8.04, 21.963], [8.412, 7.706, 16.63], [0.11, 6.289, 22.453], [9.239, 9.795, 23.913], [5.018, 6.375, 20.323], [10.113, 6.308, 20.249], [5.694, 1.08, 18.516], [5.2, 4.462, 18.201], [4.847, 8.386, 18.061], [9.239, 2.794, 23.915], [6.797, 2.792, 23.97], [2.698, 1.04, 23.551], [6.478, 1.042, 22.152], [8.047, 4.582, 18.337], [7.944, 4.542, 23.544], [4.009, 4.564, 19.808], [1.549, 9.788, 23.976], [0.112, 2.792, 22.447], [9.201, 1.048, 21.959], [9.339, 1.0, 19.826], [4.095, 1.158, 19.817], [4.914, 9.703, 20.279], [2.913, 2.886, 19.537], [0.109, 3.168, 15.762], [2.698, 8.039, 23.553], [7.624, 9.683, 16.884], [9.182, 8.196, 19.817], [5.36, 6.292, 22.443], [6.474, 4.542, 22.153], [7.945, 8.041, 23.545], [8.043, 2.635, 19.91], [6.572, 3.018, 18.606], [3.951, 1.042, 21.965], [1.19, 10.072, 15.917], [6.798, 6.292, 23.968], [3.991, 9.794, 23.922], [6.477, 9.581, 18.503], [3.95, 8.046, 21.966], [3.814, 7.906, 19.754], [7.948, 1.042, 23.542], [1.226, 1.041, 22.161], [0.114, 9.79, 22.446], [7.469, 2.446, 16.834], [9.41, 4.355, 19.821], [2.636, 5.976, 19.367], [5.36, 2.792, 22.444], [3.131, 3.494, 16.341], [1.949, 6.121, 16.335], [0.18, 4.542, 18.209], [1.224, 4.542, 22.166], [1.551, 6.289, 23.983], [3.994, 6.292, 23.919], [0.054, 2.73, 20.3], [6.799, 9.793, 23.971], [2.274, 8.23, 18.405], [10.423, 9.778, 20.326], [9.196, 4.548, 21.96], [3.947, 4.546, 21.963], [9.239, 6.291, 23.924], [5.311, 2.887, 20.344], [1.226, 8.036, 22.164], [9.09, 4.18, 16.568], [5.36, 9.793, 22.447], [2.831, 9.677, 16.904], [9.91, 1.19, 17.942], [6.476, 8.043, 22.154], [7.921, 10.02, 19.837], [6.489, 1.848, 12.07], [1.881, 1.566, 11.796], [6.809, 6.914, 15.818], [6.261, 7.135, 12.676], [2.727, 0.385, 18.67], [1.856, 4.523, 14.649], [5.622, 9.503, 11.912], [7.56, 7.768, 18.693], [1.467, 2.362, 17.804], [9.427, 8.569, 15.135], [2.844, 2.463, 14.077], [4.708, 6.47, 16.394], [3.379, 8.365, 15.544], [5.348, 2.694, 15.063], [8.516, 6.104, 13.543], [9.325, 0.322, 15.682], [1.449, 8.564, 14.045], [9.507, 5.976, 16.02]]}, "structure_after_r2SCAN": {"cell_angstrom": [10.5, 10.5, 29.0], "elements": "O O O O O Si Si O O O O O O O Si O O Si O O O Si Si Si Si O O Si O O O Si O Si O O O O O O O Si O O O Si O Si O O Si Si O O Si O Si O O Si Si O O O Si O Si O O Si O Si O O O O Hf Hf O Hf Hf O O O O O O O O Hf O O Hf Hf O Hf O Hf Hf O O O Hf O Hf Hf O Hf O Hf O O O O Hf O Hf Hf O Hf O Hf O Hf O O O O O O O O O O O O O O O Hf Hf Hf O O O Pr Ba O O O Pr O O Pr O O Pr O O Ba Pr Pr O", "tags": "0001000011000001111000010111010011111001001001101011111011010011100111102112122122111112222121222111112112221121221212221112111222121122212121121111111111111111111", "positions_angstrom": [[8.595, 2.858, 5.016], [7.49, 2.323, 7.327], [4.572, 2.184, 7.611], [0.107, 10.156, 12.644], [8.938, 7.068, 8.268], [7.246, 3.088, 5.918], [4.482, 1.883, 6.022], [7.182, 4.684, 6.2], [7.84, 3.72, 11.83], [3.683, 0.768, 9.62], [0.291, 10.341, 7.681], [3.583, 8.041, 5.565], [9.866, 8.601, 5.975], [5.073, 6.066, 6.129], [10.054, 2.414, 5.619], [10.285, 4.441, 11.364], [2.365, 4.547, 11.827], [5.143, 1.361, 8.892], [4.254, 2.798, 11.403], [5.875, 2.416, 5.338], [7.478, 7.368, 6.166], [3.532, 6.531, 6.169], [8.811, 2.454, 8.249], [4.944, 6.34, 12.743], [6.568, 6.095, 6.703], [8.829, 3.726, 9.226], [3.905, 8.688, 10.18], [4.26, 1.991, 15.163], [2.935, 6.519, 7.689], [3.51, 4.609, 9.484], [10.207, 0.818, 5.281], [3.209, 9.513, 6.152], [4.935, 5.349, 11.488], [9.346, 9.915, 11.659], [3.044, 9.922, 12.451], [4.448, 0.5, 15.726], [9.07, 1.166, 9.132], [2.65, 5.409, 5.355], [6.499, 6.269, 8.324], [6.242, 2.018, 9.776], [4.184, 0.282, 5.777], [2.167, 3.931, 5.896], [1.266, 5.823, 9.72], [8.343, 9.506, 7.794], [10.048, 2.59, 7.229], [7.686, 6.804, 9.299], [8.067, 1.502, 14.177], [9.527, 10.202, 8.691], [8.279, 5.879, 10.48], [0.786, 3.398, 5.193], [3.846, 4.255, 11.016], [4.108, 8.979, 11.77], [9.895, 9.499, 10.12], [5.494, 10.272, 8.47], [1.066, 5.474, 11.321], [2.064, 4.099, 7.53], [4.035, 9.768, 8.996], [4.583, 5.594, 14.107], [1.741, 9.798, 5.557], [8.762, 4.328, 10.708], [8.673, 8.107, 6.999], [3.147, 9.31, 7.755], [0.872, 6.597, 12.447], [3.859, 7.536, 12.496], [6.904, 8.377, 11.69], [3.262, 2.797, 5.491], [2.335, 5.307, 8.601], [7.003, 8.038, 10.112], [8.416, 8.613, 12.22], [7.391, 2.631, 15.069], [8.254, 0.541, 11.544], [0.245, 10.005, 6.091], [4.433, 2.813, 23.695], [10.541, 7.808, 17.838], [8.076, 4.099, 14.873], [1.991, 2.812, 23.755], [1.599, 6.456, 18.014], [3.141, 4.561, 23.33], [9.641, 8.061, 21.741], [8.866, 7.728, 16.439], [0.552, 6.311, 22.231], [9.682, 9.816, 23.691], [5.489, 6.382, 20.099], [10.567, 6.321, 20.029], [6.123, 1.12, 18.296], [5.554, 4.514, 17.954], [5.294, 8.376, 17.825], [9.681, 2.816, 23.694], [7.24, 2.814, 23.748], [3.14, 1.061, 23.329], [6.921, 1.064, 21.93], [8.431, 4.623, 18.12], [8.387, 4.563, 23.322], [4.407, 4.58, 19.613], [1.991, 9.81, 23.754], [0.554, 2.813, 22.225], [9.643, 1.07, 21.737], [9.697, 1.011, 19.615], [4.524, 1.191, 19.567], [5.328, 9.732, 20.049], [3.317, 2.907, 19.406], [0.507, 3.13, 15.609], [3.14, 8.06, 23.331], [8.063, 9.709, 16.656], [9.622, 8.223, 19.593], [5.802, 6.314, 22.221], [6.916, 4.564, 21.931], [8.387, 8.062, 23.323], [8.431, 2.665, 19.679], [6.964, 3.078, 18.367], [4.393, 1.064, 21.743], [1.62, 10.25, 15.71], [7.24, 6.314, 23.746], [4.434, 9.816, 23.7], [6.898, 9.615, 18.239], [4.392, 8.067, 21.744], [4.28, 7.917, 19.561], [8.39, 1.064, 23.32], [1.669, 1.062, 21.939], [0.556, 9.811, 22.224], [7.868, 2.425, 16.638], [9.79, 4.361, 19.615], [3.012, 6.032, 19.424], [5.803, 2.813, 22.222], [3.579, 3.02, 16.247], [2.582, 5.728, 16.498], [0.548, 4.523, 18.037], [1.667, 4.564, 21.944], [1.993, 6.311, 23.762], [4.436, 6.314, 23.698], [0.45, 2.735, 20.074], [7.241, 9.814, 23.749], [2.737, 8.21, 18.232], [10.838, 9.81, 20.106], [9.638, 4.569, 21.738], [4.389, 4.567, 21.741], [9.682, 6.313, 23.702], [5.741, 2.932, 20.111], [1.669, 8.058, 21.942], [9.512, 4.217, 16.376], [5.802, 9.814, 22.225], [3.223, 9.645, 16.631], [10.282, 1.159, 17.748], [6.918, 8.064, 21.932], [8.313, 10.034, 19.618], [6.523, 1.871, 12.037], [1.99, 1.522, 11.647], [7.262, 6.953, 15.631], [6.401, 7.097, 12.609], [3.205, 0.463, 18.328], [2.386, 4.32, 14.633], [5.696, 9.473, 11.933], [8.004, 7.807, 18.47], [1.8, 2.364, 17.705], [9.915, 8.592, 14.971], [3.271, 2.248, 13.902], [5.104, 6.485, 16.247], [3.505, 8.148, 15.386], [5.781, 2.598, 14.757], [8.743, 6.125, 13.41], [9.748, 0.4, 15.482], [1.577, 8.569, 13.859], [9.957, 5.984, 15.802]]}, "notes_on_the_results": {"known_limit": "Where our DFT code holds a lanthanide's 4f shell in the core, it uses pslibrary's PAW files with an added f projector. That projector was set by agreement with VASP, so a repeat in VASP isn't wholly independent. "}, "run_times": ["melt and quench of 2 cells with the learned potential PET-MAD, 64 runs (163 atoms): 4,009 to 5,451 s each on 4 vCPUs (AMD EPYC).", "r²SCAN relaxation in our DFT code, 128 runs (163 atoms): 138 to 1,197 s each on 16 vCPUs (AMD EPYC, Intel Xeon).", "HSE06 single point in our DFT code, 4 runs (163 atoms): 580 to 788 s each on 16 vCPUs (AMD EPYC)."]}